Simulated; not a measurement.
{"formula": "CsMnFeCl6", "space_group": "P312", "property": "magnetic ordering temperature, exchange couplings and magnons", "method": {"name": "r²SCAN+U+rVV10 (U = 1.7 eV on Mn and 2.5 eV on Fe) fit to collinear orders' energies, with a classical Monte Carlo", "program": "The DFT code and UppASD 6.0.2", "known_error": "On oxides and fluorides with a U it was mostly too low, and came within a quarter of the measured ordering temperature for 7 of 9 in our first test but only 1 of 11 in a second, where it gave 0.1 to 2 times the measured one, and it was far too high for a ferromagnetic iodide."}, "notes": ["The couplings are from the energies of collinear orders, with the relaxed crystal held. 12 runs were made, in cells of up to 18 atoms. The k-meshes have 16 to 32 points.", "The Curie–Weiss temperature is much rougher than an ordering temperature, and can have the wrong sign where couplings compete.", "A coupling's neighbours are the number of such pairs that an atom of its first site has, on average.", "With the same couplings, quantum spins S would have mean-field and Curie–Weiss temperatures (S + 1)/S times as large as these classical ones.", "With a U the couplings and magnons may still be too strong. Classical spins order too low, which can hide that in the temperature.", "The remaining notes are on the crystal's structure and ground state.", "In our tests on five chlorides and bromides, the gap in r²SCAN with a U was up to 1.5 eV too narrow.", "r²SCAN+U+rVV10 can choose the wrong magnetic order, or give one to a crystal that really has none."], "caution": "Some of these results are doubtful; see the notes after them.", "structure": {"cell": {"a": 6.401, "c": 7.726}, "sites": [["Cs", "1a", 0, 0, 0], ["Mn", "1d", "1/3", "2/3", 0.5], ["Fe", "1f", "2/3", "1/3", 0.5], ["Cl", "6l", 0.3767, 0.015, 0.3196]], "relaxed_in": "r²SCAN+U+rVV10 (U = 1.7 eV on Mn and 2.5 eV on Fe)", "starting_structure": "a calculated one from the Alexandria database"}, "values": {"curie_temperature_K": 8.9, "mean_field_temperature_K": 30, "curie_weiss_temperature_K": -41, "model_keeps_the_order": true, "magnon_bandwidth_meV": 3.4, "mean_spins_with_what_they_induce_μB": {"Mn": 5.0, "Fe": 5.0}, "chief_couplings": [{"pair": "Mn–Fe", "distance_Å": 3.7, "neighbours": 3, "spins": "opposed", "J_meV": -2.98}, {"pair": "Mn–Fe", "distance_Å": 7.39, "neighbours": 3, "spins": "opposed", "J_meV": -0.08}, {"pair": "Mn–Mn", "distance_Å": 6.4, "neighbours": 6, "spins": "parallel", "J_meV": -0.07}, {"pair": "Fe–Fe", "distance_Å": 6.4, "neighbours": 6, "spins": "parallel", "J_meV": -0.41}]}, "ground_state": {"method": "r²SCAN+U+rVV10", "program": "dft", "energy_above_hull_meV_per_atom": 43, "magnetic_order": "ferrimagnetic"}, "notes_on_the_results": {"notes": ["They are fitted to E = −Σ J e·e over pairs of unit vectors, so a positive J favours parallel spins. There are 5 couplings, out to 7.7 Å, which take in those of longer bonds. Of the couplings, 1 is too small to tell from none, and taken as none. The fit misses the energies by 0.05 meV per spin, where those energies span 9.2 meV per spin.", "All of one atom's couplings add up to: Mn +8.75, Fe +6.73 meV. In such a sum each counts as positive where it favours this order. In the model, parallel spins lie 9.2 meV per spin above this order, with the structure held.", "In the model this order is stable against every small turn, so no spiral, canting or other order lies lower.", "In one direction its order has next to no stiffness, since its layers or chains are hardly coupled or since couplings cancel, and a lone layer or chain of such spins never quite orders. So the Monte Carlo's figure is only an estimate: the temperature at which the order spreads across the finite sample that was simulated, or across one of its layers. Whether and where the real crystal orders would depend on its anisotropy and on quantum fluctuations, which are left out.", "The magnons are from linear spin-wave theory without anisotropy, and long waves travel at 1.1 km/s in the fastest direction. The long waves' speed in the slowest direction couldn't be settled.", "The remaining notes are on the crystal's structure and ground state.", "The crystal's relaxation began in space group C2 with 9 atoms in the primitive cell, and ended within 0.03 Å of the higher symmetry of space group P312."]}, "run_times": {"this_property": ["r²SCAN+U+rVV10 single point, 4 runs (spin-polarised): from 22 s (9 atoms, 32 k-points) to 43 s (18 atoms, 16 k-points) on 4 vCPUs (Intel Xeon), summing to 2.1 min.", "r²SCAN+U+rVV10 single point, 8 runs (18 atoms, spin-polarised): from 6 s (18 k-points) to 22 s (24 k-points) on 16 vCPUs, summing to 2.2 min.", "UppASD, classical Heisenberg Monte Carlo temperature scan with the model's ground state and spin waves (2 spins and 12 couplings per cell, supercells of some thousands of spins): 35 s on 16 vCPUs (AMD EPYC).", "Together these used 54 vCPU-minutes."]}}